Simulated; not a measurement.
{"formula": "Sr2CuF8", "space_group": "C2/m", "property": "Bader charges", "method": {"name": "r²SCAN, with Bader's analysis of the density", "program": "our DFT code", "known_error": "In our tests on over 100 crystals, our DFT code's and VASP's mean charges of an element differed by 0.01 e in the median, and by about 0.3 e at most, in perchlorates, where our DFT code's match a calculation with all the electrons."}, "notes": ["Sites are numbered by element in the order of the structure's list, and are given only where an element's atoms differ by 0.05 e or more.", "A Bader charge is not an oxidation state: in a salt it's usually smaller, and in an alloy it also counts how the atoms share the space.", "Our own script averages the atoms' charges, and gives any maximum of the density on a bond between two like atoms of a non-metal or metalloid to those atoms.", "Electrons between the atoms, as in an electride, count as an atom's unless the density has a maximum there.", "The remaining notes are on the crystal's structure and ground state.", "Without a U, r²SCAN can turn an insulating oxide or halide with moments into a metal.", "r²SCAN can give a metal moments that are too large, or that the real one lacks, and can choose the wrong order."], "caution": "The crystal's structure or ground state is in some doubt; see the notes after the results.", "structure": {"cell": {"a": 13.956, "b": 4.323, "c": 9.891, "beta": 110.67}, "sites": [["Sr", "4i", 0.1605, 0, 0.0772], ["Sr", "4i", 0.1737, 0, 0.5925], ["Cu", "4i", 0.4932, 0, 0.7538], ["F", "4i", 0.0005, 0, 0.4022], ["F", "4i", 0.0059, 0, 0.1657], ["F", "4i", 0.2294, 0, 0.3622], ["F", "4i", 0.2291, 0, 0.874], ["F", "4i", 0.3849, 0, 0.8084], ["F", "4i", 0.3984, 0, 0.3007], ["F", "4i", 0.3998, 0, 0.5771], ["F", "4i", 0.4169, 0, 0.0676]], "relaxed_in": "r²SCAN", "starting_structure": "a calculated one from the Alexandria database"}, "values": {"mean_charges_e": {"Sr": 1.75, "Cu": 1.69, "F": -0.65}, "charges_of_unlike_sites_e": {"F1": -0.45, "F2": -0.65, "F3": -0.82, "F4": -0.82, "F5": -0.62, "F6": -0.61, "F7": -0.61, "F8": -0.61}, "mean_basin_volumes_Å3": {"Sr": 16.0, "Cu": 7.5, "F": 12.5}}, "ground_state": {"method": "r²SCAN", "program": "our DFT code", "energy_above_hull_meV_per_atom": 70, "magnetic_order": "ferromagnetic", "kind_of_order_is_decided_in_this_method": false}, "notes_on_the_results": {"notes": ["The remaining notes are on the crystal's structure and ground state.", "The crystal's relaxation began in space group Immm with 11 atoms in the primitive cell, and didn't keep that symmetry.", "The magnetic order is undecided, since the lowest states are too close to rank with confidence.", "The ground state's Fermi level lies about 0.3 eV below a gap of about 0.5 eV, with 1 hole between them for every 22 atoms."]}, "run_times": {"this_property": ["Our DFT code, r²SCAN single point with Bader charges (44 atoms, 216 k-points, spin-polarised): 4.8 min on 16 vCPUs (AMD EPYC)."]}}